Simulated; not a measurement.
{"material": "amorphous Sn₄₅Zn₄₀W₁₅ oxide", "nominal_atomic_percent": {"O": 63.64, "Sn": 16.36, "W": 5.45, "Zn": 14.55}, "how_its_cells_were_made": "The learned potential PET-MAD-S 1.6 cooled 6 melts of about 100 atoms (starting temperature 3200 to 3600 K) at 70 to 78 K/ps, with its pressure corrected to DFT's, to 45% of their starting temperature, and then to 300 K in a few ps. VASP, in r²SCAN+rVV10 without spin, then relaxed each glass's atoms and volume at 0 K. Springs kept the hot anions from pairing. So fast a quench leaves more disorder than a real glass has, and the composition may really crystallise or unmix.", "cell": "Number 6 of 6. One cell's values scatter about the glass's.", "atoms_in_the_cell": {"O": 64, "Sn": 16, "W": 6, "Zn": 14}, "structure": {"method": "A learned potential's quench, last relaxed in r²SCAN+rVV10 by our DFT code.", "cubic_cell_side_angstrom": 10.765, "positions_angstrom": {"O": [[0.66, 8.18, 3.82], [7.75, 3.58, 5.37], [2.02, 3.43, 9.63], [0.39, 9.83, 5.9], [0.53, 2.94, 1.15], [8.72, 10.65, 5.75], [3.53, 7.63, 4.94], [3.64, 7.18, 9.96], [6.06, 8.98, 5.24], [2.09, 8.96, 8.71], [8.3, 8.78, 3.12], [6.69, 7.13, 1.07], [7.44, 6.25, 9.01], [10.07, 4.44, 8.36], [1.6, 4.36, 6.83], [2.91, 9.9, 3.72], [4.74, 4.64, 1.18], [9.94, 5.42, 5.83], [4.56, 4.73, 9.32], [10.38, 9.68, 8.95], [0.6, 8.33, 0.82], [4.2, 2.62, 7.27], [4.09, 9.64, 0.15], [4.26, 1.99, 10.59], [4.81, 1.36, 2.48], [5.52, 9.67, 2.44], [2.36, 0.46, 1.72], [3.27, 9.96, 6.36], [10.42, 5.42, 2.78], [1.45, 6.99, 6.41], [4.27, 5.3, 6.48], [5.57, 6.99, 3.48], [1.56, 5.36, 0.96], [5.76, 0.61, 6.81], [1.18, 6.03, 9.02], [5.0, 8.43, 8.02], [5.72, 4.08, 3.64], [3.99, 0.09, 8.72], [1.96, 1.33, 7.29], [9.41, 0.22, 0.62], [6.79, 10.14, 0.03], [7.88, 9.11, 8.09], [7.24, 1.01, 3.91], [1.7, 1.46, 4.58], [8.98, 8.04, 5.56], [9.93, 7.17, 7.93], [6.66, 2.12, 0.78], [8.34, 1.1, 8.81], [10.62, 0.01, 2.99], [6.72, 6.46, 6.09], [7.86, 5.88, 3.44], [9.59, 2.97, 10.17], [9.67, 2.37, 6.94], [7.24, 4.79, 0.55], [4.26, 1.16, 4.87], [1.21, 0.62, 10.32], [7.15, 3.48, 8.69], [8.48, 3.17, 2.59], [10.75, 3.25, 4.38], [2.74, 2.77, 2.53], [2.14, 5.47, 3.59], [3.03, 7.4, 1.88], [8.63, 8.2, 10.67], [9.71, 5.79, 0.08]], "Sn": [[8.54, 10.08, 9.77], [1.95, 8.8, 5.36], [1.11, 3.94, 2.85], [0.5, 10.32, 1.18], [1.09, 6.9, 2.33], [7.35, 7.58, 4.47], [9.12, 4.45, 4.12], [2.31, 2.07, 0.39], [9.78, 9.56, 4.31], [5.74, 3.6, 10.42], [0.39, 4.53, 10.21], [6.18, 5.52, 2.28], [3.25, 4.17, 7.98], [6.57, 2.47, 2.85], [5.25, 0.41, 0.74], [4.17, 8.37, 3.11]], "W": [[3.79, 8.8, 9.3], [0.21, 5.87, 7.2], [8.04, 6.46, 10.62], [3.0, 1.08, 3.52], [3.96, 0.76, 7.07], [8.82, 2.81, 8.51]], "Zn": [[9.72, 9.31, 7.13], [8.3, 1.72, 5.47], [6.07, 4.59, 5.66], [3.41, 5.84, 0.51], [7.01, 10.0, 6.67], [7.23, 9.0, 1.57], [1.14, 0.08, 8.45], [9.31, 2.1, 1.2], [2.84, 5.68, 5.28], [5.78, 10.65, 4.29], [7.96, 7.23, 7.4], [0.79, 2.48, 6.16], [0.56, 7.91, 9.59], [4.96, 7.38, 6.39]]}}, "density": {"method": "The volume that VASP's r²SCAN+rVV10 gave after the learned potential's quench.", "known_error": "It was 4% from the measured density (root mean square) in 45 oxide glasses and dense films.", "g_per_cm3": 6.58}, "thermal_conductivity": {"method": "Calculated by the harmonic theory of Allen and Feldman, in r²SCAN+rVV10 without spin, by our plane-wave PAW DFT code. That relaxed the cell's atoms again at its volume, to 0.003 eV/Å, and found its force constants by perturbation theory, at 500 eV and Γ. They were interpolated to 4×4×4 wavevectors, with the long-ranged forces of the Born charges. A mode's diffusivity sums its couplings to the others by the heat flux, and we gave that sum's delta function a Gaussian's standard deviation of 1 meV, which is four spacings of the lower half of the modes. The modes have Bose–Einstein statistics, and the structure is frozen at every temperature. Anharmonicity, the long free paths of sound waves, any electrons' heat and a film's interfaces are left out.", "known_error": "It usually reads low, and it failed its check on films. For about 55 bulk oxide glasses at room temperature, it gave a median 0.8 of the measured value, and 0.65 to 1.1 for eight in ten. About a quarter of those were measured as diffusivities, which we multiplied by our own heat capacities. For 19 oxide and nitride films the median was 0.8 too, but that range was 0.5 to 1.6, and it predicted the changes between one laboratory's films no better than assuming none. In–Zn and In–Ga–Zn oxides read 0.45 to 0.75, and no oxide of Hf or Zr could be checked. Other temperatures are nearly unchecked, and the cold values can be much lower still, as Si₃N₄'s was at 100 K.", "at_300_k_w_per_m_k": 0.76, "along_x_y_and_z_at_300_k_w_per_m_k": [0.713, 0.799, 0.768], "by_temperature_w_per_m_k": {"100 K": 0.419, "150 K": 0.556, "200 K": 0.649, "250 K": 0.714, "300 K": 0.76, "400 K": 0.816, "500 K": 0.847, "600 K": 0.866}}, "dielectric_response": {"method": "Perturbation theory in r²SCAN+rVV10 by our DFT code, on a shifted 2×2×2 mesh, with the ions' part from the harmonic modes at Γ. One soft mode can dominate that part in a cell.", "known_error": "These weren't themselves checked against measurements. In 356 oxide cells both constants were a median 2% above those of a method in VASP, whose static constant erred by about 25% against measured oxides. That one was 1.6 to 1.8 times too high for five of nine films with much La or Zr, and only 0.4 to 0.6 of the four highest measured constants, those of Nb₂O₅, SrTa₂O₆, LaLuO₃ and a bismuth borate.", "electronic_dielectric_constant": 4.3, "static_dielectric_constant": 17.5, "mean_born_charges_e": {"O": -2.1, "Sn": 4.19, "W": 5.8, "Zn": 2.32}}, "run_times": ["r²SCAN+rVV10 relaxation, perturbation theory with a field and Allen–Feldman sums in our DFT code (100 atoms): 601 s on 16 vCPUs (AMD EPYC)."]}